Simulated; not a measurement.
{"formula": "Pd2Au5Zn5", "space_group": "C2/m", "property": "optical response and colour of a metal", "method": {"name": "r²SCAN", "program": "dft", "known_error": "In our tests on 21 metals, its reflectance near 633 nm missed the measured one by 4 percentage points in the median, but by 19 to 28 in copper, TiN and AuAl₂, and in an earlier test by 38 in VN."}, "notes": ["The spectrum is that of independent particles, without local fields or spin–orbit coupling. The free electrons' damping isn't calculated, but taken as 0.1 eV. The transitions between bands are smeared by 0.1 eV, and their lifetimes, which would smooth peaks and dips, are left out.", "A reflectance is a flat surface's at normal incidence, and the colour is that of its mirror reflection in daylight. They and ε are means over polarisations. The film is free-standing and has that mean ε, and the sunlight is AM1.5G. The sphere is far smaller than the wavelength, and a value for a range is a mean over photon energy.", "r²SCAN puts the filled d bands of Au too high, so any transitions from them begin too low, in a true metal by some tenths of an eV.", "The lowest plasmon is taken as the first energy at which ε₁ rises through zero with an ε₂ under 2, or under 5 if that zero is sharp."], "values": {"unscreened_plasma_energy_of_free_electrons_eV": 6.87, "least_unscreened_plasma_energy_over_polarisations_eV": 6.08, "polarisation_of_plasmon_and_onset": "in the direction in which the crystal conducts best", "lowest_plasmon_eV": null, "interband_onset_eV": null, "reflectance_percent": {"450 nm": 51, "550 nm": 74, "633 nm": 84, "650 nm": 84}, "permittivity_at_633_nm": {"ε1": -17, "ε2": 7.3}, "interband_ε2": {"0.5 eV": 125, "0.75 eV": 56, "1 eV": 29, "1.25 eV": 21, "1.5 eV": 14, "2 eV": 6.4, "3 eV": 7.6, "5 eV": 5.0}, "plasmonic_quality_−ε1/ε2_at_633_nm": 2.3, "colour_CIELAB": {"L*": 89, "a*": 1, "b*": 19, "C*": 19}, "sunlight_absorbed_by_an_opaque_piece_percent": 21, "daylight_through_a_10_nm_film_percent": 43, "width_of_hyperbolic_range_eV": 0.0, "absorption_of_a_small_sphere_in_water_um2_per_um3": {"400 to 700 nm": 27, "700 to 1350 nm": 1.8}, "mean_interband_ε2_from_800_to_2500_nm": 42}, "structure": {"cell": {"a": 7.352, "b": 4.466, "c": 11.86, "beta": 100.08}, "sites": [["Pd", "4i", 0.4666, 0, 0.285], ["Au", "2a", 0, 0, 0], ["Au", "4i", 0.1725, 0, 0.5803], ["Au", "4i", 0.2399, 0, 0.8353], ["Zn", "2d", 0, 0.5, 0.5], ["Zn", "4i", 0.1337, 0, 0.312], ["Zn", "4i", 0.3655, 0, 0.069]], "relaxed_in": "r²SCAN", "starting_structure": "a calculated one from the Alexandria database"}, "ground_state": {"method": "r²SCAN", "program": "dft", "energy_above_hull_meV_per_atom": 73, "magnetic_order": "none"}, "notes_on_the_results": {"notes": ["The free electrons' plasma energy is 6.87 eV (7.7 along b, 6.7 at 25° from a and 6.1 at 35° from c). The plasmon is given for light polarised in the direction in which the crystal conducts best. That polarisation's ε₁ first rises through zero at 7.33 eV, but with an ε₂ of 3.4 that is too damped to count as a plasmon. With such a loss a zero counts only if its width is under a fifth of its energy, and this one's width is more than that energy. That polarisation has no plasmon up to 24 eV.", "Up to 8 eV, the mean ε₂ of the transitions between bands has a local peak of 7.6 at 3.0 eV. For light polarised in the direction in which the crystal conducts best, the ε₂ of the transitions between bands is already over 1 at 0.3 eV, the lowest energy that is looked at, so no onset is given.", "At 633 nm, by axis, ε is −19 + 8.3i along c, −16 + 4.0i along b and −15 + 9.7i perpendicular to the bc plane. Depending on the polarisation, the reflectance runs from 78 to 89%, a contrast of 11 points.", "The absorption of a small sphere of it in water has no strong, clear peak between 0.5 and 5 eV, but rises to 88 μm² per μm³ by 5 eV. The sphere's plasmon needs ε₁ near −3.5 and a small ε₂.", "From 7.29 eV to 7.56 eV, ε₁ is negative for one polarisation and positive for another. But to count as hyperbolic it has to be larger in size than ε₂ in both, and no such range is 0.05 eV wide. Within that stretch it comes nearest at 7.33 eV, where ε is −0.03 + 3.7i at 25° from a and 0.03 + 3.3i at 35° from c."]}, "run_times": {"this_property": ["r²SCAN single point with independent-particle optics (12 atoms, 300 k-points, 166 bands, k·p interpolation between the k-points): 2.0 min on 16 vCPUs (Intel Xeon)."]}}